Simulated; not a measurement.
{"formula": "MgTa2N4", "space_group": "Cmcm", "property": "effective masses", "method": {"name": "r²SCAN without spin–orbit coupling or phonons, as the bare bands' conductivity masses, averaged over each edge's carriers at 300 K", "program": "The DFT code and BoltzTraP2 26.3.1", "known_error": "In our tests against HSE06 with spin–orbit coupling, r²SCAN's mean masses were 8% off for the electrons of 12 semiconductors and 13% off for the holes of nine, which were mostly too light."}, "notes": ["A carrier's mass is the harmonic mean over directions.", "The distance to the next band is the least at one k-point, among the states within 0.1 eV of the edge.", "Coordinates of k are in the reciprocal axes of the conventional cell."], "structure": {"cell": {"a": 3.017, "b": 9.892, "c": 10.418}, "sites": [["Mg", "4c", 0, 0.1127, 0.25], ["Ta", "8f", 0, 0.3682, 0.0811], ["N", "4a", 0, 0, 0], ["N", "4c", 0, 0.4583, 0.25], ["N", "8f", 0, 0.2631, 0.6142]], "relaxed_in": "r²SCAN", "starting_structure": "a calculated one from the Alexandria database"}, "values": {"electron_mass_mₑ": 0.71, "electron_masses_by_direction_mₑ": {"along a": 0.35, "along c": 1.4, "along b": 1.6}, "electron_density_of_states_mass_mₑ": 1.1, "effective_density_of_conduction_states_at_300_K_per_cm3": 2.8e+19, "conduction_bottom_at": "zone-boundary point k = (0, 1, 0)", "distance_to_the_next_conduction_band_eV": 0.12, "hole_mass_mₑ": 0.5, "hole_masses_by_direction_mₑ": {"along a": 0.39, "along c": 0.57, "along b": 0.58}, "hole_density_of_states_mass_mₑ": 0.47, "effective_density_of_valence_states_at_300_K_per_cm3": 8.1e+18, "valence_top_at": "Γ", "distance_to_the_next_valence_band_eV": 0.19}, "ground_state": {"method": "r²SCAN", "program": "dft", "energy_above_hull_meV_per_atom": 89, "magnetic_order": "none"}, "notes_on_the_results": {"notes": ["The remaining notes are on the crystal's structure and ground state.", "At its size, the gap in r²SCAN is typically 20 to 40% too narrow, by our tests, and can be under half the real one."]}, "run_times": {"this_property": ["r²SCAN single point with band energies, 2 runs (14 atoms, 180 k-points): 9 s (bands at 1 k-point) and 18 s (bands at 68 k-points) on 4 vCPUs (AMD EPYC).", "r²SCAN single point with band energies, 5 runs (14 atoms, 180 k-points): from 7 s (bands at 254 k-points) to 11 s (bands at 320 k-points) on 16 vCPUs (AMD EPYC), summing to 47 s.", "BoltzTraP2, band interpolation and Boltzmann transport (14 atoms, 5 bands, 733 irreducible k-points): 27 s on 4 vCPUs (AMD EPYC).", "Together these used 16 vCPU-minutes."]}}